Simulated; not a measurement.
{"title": "Diffusion of Ti through AuAl₂, by Al vacancies", "series": ["Guests in AuAl₂, on the Al site", "Ti in intermetallic compounds, on a host atom's site"], "method": "Plane-wave PAW DFT in our DFT code, in a neutral periodic cell of the ideal crystal, of fixed size, at 0 K, with no zero-point energy or spin–orbit coupling. The learned potential PET-MAD-S 1.6 proposed starting structures, and gives none of the values. r²SCAN relaxed them with quicker settings: a 2×2×2 k-mesh, a smearing of 0.2 eV, coarser grids, larger cores for a host's late metals, and plane waves that fade out around 390 eV. r²SCAN's energies are single points at those structures, on a 6×6×6 mesh (interpolated from a coarser one) with that cutoff at 450 eV and a search for lower electronic and magnetic states, and are extrapolated from a smearing of 0.1 eV to none. PBEsol, RPBE and optB86b-vdW gave single points on the coarse mesh, with spin only where r²SCAN has moments and with those structures stretched to each one's own lattice, and take r²SCAN's correction for the mesh.", "search": "The potential found 14 forms and tried 75 paths between them. r²SCAN then made 20 relaxations, screened the saddles that could matter by single points, and made 15 climbing-image elastic bands, from bent starts. No saddle's vibrations were calculated. The search allows one vacancy, within 5.5 Å of the guest, and at most one host atom on a wrong site, so it leaves out clusters of vacancies. This is diffusion through the perfect lattice, while in a real film grain boundaries are often much faster.", "definitions": "The migration barrier is the highest saddle of the lowest path found on which the guest can travel without end, over the defect's lowest form. The pair has to travel as a whole, so the vacancy must also get round the guest, or leave it and come back. A binding energy is positive where the two attract. The activation energies are the highest saddle over the lone guest on its site, with and without the cost of making the vacancy, and hold at low temperature while few guests are paired. But where a vacancy costs less than the binding energy, most guests on these sites are paired in equilibrium, so the one with equilibrium vacancies counts from the pair, and equals the migration barrier. Clusters aren't allowed for. A guest that prefers another sort of site has to pay that difference too. A removed host atom goes to a reservoir at either of two limits. Each is where the host meets that pure element (face-centred cubic Au; face-centred cubic Al) or, if that comes first, where the other element's vacancies cost nothing. Each method has its own limits, which are named as in r²SCAN. These are outer bounds, which ignore antisites, the host's other compounds and any that the guest would form. A relaxation volume is by how much the defect would swell a free crystal, and directions are on the conventional cell's three axes.", "known_errors": "Against measurements, the main method's activation energies with equilibrium vacancies, taken at a pure element's chemical potential or midway between the two and not at these records' narrower limits, were 51% off on average (2.25 eV, and at worst 101% too high, for Mo in MoSi₂) for 10 cases in TiC, ZrC, NbC, NiAl, MoSi₂, TiSi₂, CoSi₂ and TiN, and 9 were too high. That misses our mark for the values. The other functionals erred alike. The cell's size and the search's limits explain a part. The rest, which wasn't tested, is probably that real samples are off stoichiometry, and diffuse by clusters of defects or along boundaries. So diffusion in a real film may be many decades faster. The barrier wasn't checked apart from the other terms. In tests, a final mesh 1.6 times as dense moved 9 barriers by 0.01 eV on average (0.4% of their size, and 0.03 eV at most), and 21 vacancies' formation energies by 0.03 eV on average (1.4% of their size, and 0.13 eV at most). Cells of twice the size moved 14 barriers by 0.09 eV on average (3.0% of their size, and 0.39 eV at most), and 12 vacancies' formation energies by 0.07 eV on average (2.3% of their size, and 0.29 eV at most). VASP in our DFT code's place moved 7 barriers by 0.01 eV on average (0.3% of their size, and 0.02 eV at most), and 4 vacancies' formation energies by 0.01 eV on average (0.3% of their size, and 0.02 eV at most). The search can miss a lower path or form. Of 53 routes that a test searched again, twice as hard and with other potentials, 4 ended with a saddle or a resting form over 0.1 eV lower, and 2 with one that much higher, by up to 23% of the barrier. Binding energies are less sure in proportion. The denser mesh moved 7 of them by 0.03 eV on average (9% of their size, and 0.06 eV at most), and the larger cells moved 10 by 0.04 eV (10%, and 0.14 eV at most).", "host": {"name": "AuAl₂", "structure": "fluorite", "space_group": "Fm-3m (225)", "r²SCAN lattice constants, Å": [6.012, 6.012, 6.012], "r²SCAN bulk modulus, GPa": 118, "supercell": "96 sites, at least 12.02 Å from their images", "formation energy, eV per atom": {"r²SCAN": -0.48, "PBEsol": -0.45, "RPBE": -0.42, "optB86b-vdW": -0.44}, "r²SCAN mean Bader charges, e": {"Au": -3.81, "Al": 1.9}, "r²SCAN chemical potentials, in eV from the pure elements'": {"Au-rich": {"Au": 0.0, "Al": -0.73}, "Al-rich": {"Au": -1.45, "Al": 0.0}}}, "values": {"migration barrier, eV": {"r²SCAN": 1.17, "PBEsol": 1.04, "RPBE": 0.93, "optB86b-vdW": 1.0}, "vacancy's formation energy, eV": {"against pure Al": {"r²SCAN": 1.9, "PBEsol": 1.92, "RPBE": 1.49, "optB86b-vdW": 1.74}, "Au-rich": {"r²SCAN": 1.18, "PBEsol": 1.24, "RPBE": 0.86, "optB86b-vdW": 1.08}, "Al-rich": {"r²SCAN": 1.9, "PBEsol": 1.92, "RPBE": 1.49, "optB86b-vdW": 1.74}}, "activation energy with equilibrium vacancies, eV": {"Au-rich": {"r²SCAN": 2.32, "PBEsol": 2.25, "RPBE": 1.74, "optB86b-vdW": 2.04}, "Al-rich": {"r²SCAN": 3.05, "PBEsol": 2.93, "RPBE": 2.37, "optB86b-vdW": 2.7}}, "binding energy of the lowest pair, eV": {"r²SCAN": 0.02, "PBEsol": 0.04, "RPBE": 0.04, "optB86b-vdW": 0.04}, "activation energy at a fixed concentration of vacancies, eV": {"r²SCAN": 1.15, "PBEsol": 1.01, "RPBE": 0.88, "optB86b-vdW": 0.96}, "r²SCAN binding energy of a pair 5.21 Å apart, eV": 0.02, "the path's highest hop that moves the guest": {"in which": "the guest moves 2.23 Å", "its top over the lowest pair, eV": {"r²SCAN": 1.0, "PBEsol": 0.92, "RPBE": 0.86, "optB86b-vdW": 0.92}}, "directions": "That barrier is for travel in all three dimensions.", "agreement": "r²SCAN, PBEsol, RPBE and optB86b-vdW put the migration barrier from 0.93 to 1.17 eV, a spread of 21% of r²SCAN's value."}, "rates": {"about": "Each is log₁₀ of a rate in s⁻¹, as ν exp(−E/kT) with that functional's energy. ν is 5 THz, the frequency in a sine-shaped well of the limiting hop's r²SCAN height, length and mass. That leaves out the entropy and the number of equivalent hops, which can add two or more decades, and an error of 0.1 eV is 0.75 decades at 400 °C.", "one pair's passages over the highest saddle": {"100 °C": {"r²SCAN": -3.1, "PBEsol": -1.4, "RPBE": 0.2, "optB86b-vdW": -0.8}, "400 °C": {"r²SCAN": 4.0, "PBEsol": 4.9, "RPBE": 5.8, "optB86b-vdW": 5.2}, "800 °C": {"r²SCAN": 7.2, "PBEsol": 7.8, "RPBE": 8.3, "optB86b-vdW": 8.0}}}, "the lowest form, in r²SCAN": {"form": "The guest is on a site of Al, 0.12 Å from its centre. Empty site: Al (5.1 Å from the guest).", "guest's nearest atoms' distances, Å": {"Au": [2.59, 2.63, 2.63, 2.63], "Al": [2.99, 2.99, 2.99, 3.06, 3.06, 3.06]}, "guest's Bader charge, e": 1.5, "guest's Bader volume, Å³": 11.2, "guest's moment, μB": 0.0, "relaxation volume, Å³": -1.1, "atoms around the guest (x y z from it, Å)": "Au -1.49 1.49 -1.49; Au -1.45 -1.55 1.55; Au 1.55 1.45 1.55; Au 1.55 -1.55 -1.45; Al -2.99 -0.06 0.06; Al 0.06 2.99 0.06; Al 0.06 -0.06 -2.99; Al 0.07 -0.07 3.05; Al 3.05 -0.07 0.07; Al 0.07 -3.05 0.07"}, "the highest saddle, in r²SCAN": {"on a hop in which": "an atom of Al moves 2.96 Å", "that atom's nearest atoms' distances, Å": {"Au": [2.41, 2.43], "Al": [3.0, 3.02, 3.02, 3.04]}, "guest's nearest atoms' distances, Å": {"Au": [2.6, 2.62, 2.64, 2.66], "Al": [3.02, 3.02, 3.03, 3.06, 3.08]}, "guest's Bader charge, e": 1.51, "guest's Bader volume, Å³": 11.7, "guest's moment, μB": 0.0, "relaxation volume, Å³": 3.7, "atoms around the guest (x y z from it, Å)": "Au -1.27 -1.55 1.66; Au -1.40 1.56 -1.57; Au 1.58 -1.49 -1.50; Au 1.59 1.52 1.49; Al 0.10 3.02 -0.01; Al 0.07 -3.02 0.01; Al 0.10 0.02 -3.03; Al 0.16 0.03 3.06; Al 3.08 0.01 -0.01"}, "path": {"about": "Energies here are r²SCAN's with the quicker settings, over form A, which is the lowest with the final ones. These hops can be repeated without end, and each round advances the guest by 2.13 Å along [1 -1 0] on average.", "forms": {"A": {"energy, eV": 0.0, "form": "The guest is on a site of Al, 0.12 Å from its centre. Empty site: Al (5.1 Å from the guest)."}, "B": {"energy, eV": 0.07, "form": "The guest is on a site of Al, 0.04 Å from its centre. Empty site: Al (4.2 Å from the guest)."}, "C": {"energy, eV": 0.18, "form": "The guest is on a site of Al, 0.14 Å from its centre. Empty site: Al (2.9 Å from the guest)."}, "D": {"energy, eV": 0.19, "form": "The guest lies off the sites, 2.31 Å from the nearest. Empty sites: Al (2.3 Å from the guest), Al (2.3 Å from the guest)."}}, "hops": [{"from": "B", "to": "C", "in which": "an atom of Al moves 2.96 Å", "top, eV": 1.27}, {"from": "C", "to": "D", "in which": "the guest moves 2.23 Å", "top, eV": 1.06}, {"from": "D", "to": "C", "in which": "the guest moves 2.23 Å", "top, eV": 1.06}, {"from": "C", "to": "B", "in which": "an atom of Al moves 2.96 Å", "top, eV": 1.27}]}, "run_times": ["r²SCAN relaxation of the perfect supercell, in our DFT code (96 atoms): 43 s on 16 vCPUs (AMD EPYC).", "r²SCAN single points at the full cutoff, on the fine mesh with a search for lower electronic states, and on the coarse mesh, in our DFT code, 8 runs (95 to 96 atoms): 22 to 28 s each on one H100.", "single points in PBEsol, RPBE, optB86b-vdW, in our DFT code, 4 runs (95 to 96 atoms): 11 to 39 s each on one H100.", "relaxations of a reference crystal or molecule in each functional, in our DFT code, 8 runs (1 to 3 atoms): 5 to 14 s each on 8 vCPUs (AMD EPYC, Intel Xeon).", "a search for forms and paths with the learned potential PET-MAD-S 1.6, which only proposes structures (95 atoms): 1,045 s on 8 vCPUs (AMD EPYC).", "a stretch of the search for the lowest path, which is many r²SCAN relaxations and elastic bands, in our DFT code (95 atoms): 705 s on one H100.", "a search for single sites' forms with the learned potential PET-MAD-S 1.6, which only proposes structures, 2 runs (95 to 96 atoms): 49 to 202 s each on 4 vCPUs (AMD EPYC, Intel Xeon).", "r²SCAN relaxations of one site, in our DFT code, 2 runs (95 to 96 atoms): 123 to 133 s each on 8 vCPUs (AMD EPYC, AMD EPYC 9755)."]}